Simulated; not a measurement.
{"material": "Al0.67Sc0.33N with Hf on 12.5% of the cation sites and compensating vacancies on 4.17% of the cation sites, stress-free", "series": ["Wurtzites with 6 Hf on cation sites and 2 cation vacancies, in a cell of 48 formula units, stress-free: the host changes", "Al0.67Sc0.33N with 3n Hf on cation sites and n cation vacancies, in a cell of 48 formula units, stress-free: the number n changes", "Al0.67Sc0.33N with 6 X on cation sites and 2 cation vacancies, in a cell of 48 formula units, stress-free: the element X changes"], "method": "Plane-wave PAW DFT in our DFT code, with static nuclei, in a neutral periodic cell of 48 formula units, Al24Sc16Hf6N48. Structures were searched with the learned potential PET-MAD, which also proposed the steps, and relaxed on r²SCAN+rVV10's forces at the k-point (¼, ¼, ¼). Values in r²SCAN, PBEsol and LDA are each relaxed again in that functional, on its own lattice, and HSE06's are single points on the r²SCAN+rVV10 structures. Energies, gaps and charges are taken on four k-points that include Γ, after a search for lower electronic states, which also tries spin in the main method, and in the others if the gap is narrow. A gap is between the last filled and the first empty level there, a defect's included. The smooth cutoff is centred at 570 eV, or 510 eV in HSE06. The cell's size and c/a are free, and it keeps its hexagonal shape. The cations are in one fixed quasi-random arrangement. Coordinations are Hoppe's effective ones, with their weighted bond lengths. The dopants' and vacancies' sites aren't searched again in the reversed state, so it can differ in energy.", "known_errors": ["The checks against measurements give mean differences, for r²SCAN+rVV10 unless another method is named. Our marks were set beforehand. A value's is in brackets, and changes between compositions or stresses have to be within 50% of their size, with 80% going the right way.", "The polarisation, against the remanent one of AlScN, AlBN, AlYN, AlGdN, GaScN and ZnMgO films: 7% off on 15 values (mark 10%); the changes are 37% off; 6 of 6 go the right way. This met our marks.", "The steepest slope of a uniform reversal's energy against its polarisation, in stress-free cells, against alloy films' coercive fields: 4.0 times as large on 9 values (mark 50%). This missed our marks. In clamped AlScN it's 6 times. Films switch by nuclei and moving walls.", "That slope's relative changes, against those of coercive fields: the changes are 39% off; 12 of 14 go the right way. This met our marks.", "Barriers have no measured values. Other dopants weren't checked, nor the effects of vacancies.", "VASP's r²SCAN+rVV10 differs by 1% on 6 barriers (of 228 meV per formula unit on average).", "In undoped crystals, on 24 barriers (of 409 meV per formula unit on average), the differences from the RPA are 3% for r²SCAN+rVV10, 4% for r²SCAN, 8% for PBEsol, 4% for LDA and 2% for HSE06.", "The free path is searched twice, the second time harder, and the lower sound one is kept. ", "Our DFT code warns that the Berry phases' mesh is coarse, but 2×2×4 k-points changed 7 polarisations by 0.2% at most.", "Another quasi-random arrangement of the dopants changed 12 uniform barriers by 4% on average, and 19 meV per formula unit at most."], "starting_state": {"r²SCAN+rVV10": {"a_A": 3.386, "c_A": 4.786, "c_over_a": 1.413, "mean_u": 0.4282, "least_and_most_buckling_of_a_column_A": [-0.01, 0.51], "volume_per_cation_site_A3": 23.76, "by_element": {"Al": {"coordination": 3.9, "bond_A": 1.909, "bader_charge_e": 2.49}, "Sc": {"coordination": 4.2, "bond_A": 2.106, "bader_charge_e": 1.89}, "Hf": {"coordination": 4.4, "bond_A": 2.083, "bader_charge_e": 2.34}, "N": {"coordination": 3.7, "bond_A": 1.98, "bader_charge_e": -2.17}}}, "gap_eV": {"r²SCAN+rVV10": 2.63, "HSE06": 3.4}}, "uniform_reversal": {"by the layered hexagonal structure": {"motion": "Each buckled layer flattens, and buckles the other way.", "no_band_to_a_reversed_state": "In r²SCAN+rVV10 the reversed state had 1 of its 24 columns turn back. It ended with a mean buckling of 0.31 Å the reversed way, 2 columns flat, and its atoms 0.16 Å rms sideways from their sites."}}, "run_times": ["one route's r²SCAN+rVV10 relaxations and elastic bands in our DFT code, with starts and steps from PET-MAD (94 atoms): 327 s on 8 vCPUs (Intel Xeon).", "r²SCAN+rVV10 single points in our DFT code, with a search for lower electronic states and Bader charges (94 atoms): 950 s on 8 vCPUs (Intel Xeon).", "the phases, bands and saddle relaxed again in r²SCAN, in our DFT code, with steps from PET-MAD (94 atoms): 253 s on 8 vCPUs (Intel Xeon).", "r²SCAN single points in our DFT code, with a search for lower electronic states (94 atoms): 301 s on 8 vCPUs (Intel Xeon).", "the phases, bands and saddle relaxed again in PBEsol, in our DFT code, with steps from PET-MAD (94 atoms): 637 s on 8 vCPUs (Intel Xeon).", "PBEsol single points in our DFT code, with a search for lower electronic states (94 atoms): 209 s on 8 vCPUs (Intel Xeon).", "the phases, bands and saddle relaxed again in LDA, in our DFT code, with steps from PET-MAD (94 atoms): 175 s on 8 vCPUs (Intel Xeon).", "LDA single points in our DFT code, with a search for lower electronic states (94 atoms): 419 s on 8 vCPUs (Intel Xeon).", "HSE06 single points in our DFT code, with a search for lower electronic states (94 atoms): 71 s on one H100."]}